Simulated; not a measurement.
{"formula": "Ta5Nb6Au", "space_group": "Immm", "property": "orbital make-up of the electronic states", "method": {"name": "r²SCAN, with Löwdin's projections of the states", "program": "our DFT code", "known_error": "In our tests on 61 crystals, our DFT code and VASP agreed within 0.05 eV on a centre and 1 point on a share nine times in ten, but another choice of orbitals often changes a share by 10 to 60% of itself, and typically moves a centre by 0.1 eV, or by 0.3 for an early metal's d and 0.7 for a metal's p."}, "notes": ["Our DFT code projects the states on free atoms' orbitals, made orthogonal by Löwdin's method, and our own script averages over energy, so counts and shares are approximate.", "A shell's centre is the mean energy of the middle 80% of its filled states, over all its element's atoms, and its marks are the means around their 10% and 90% points. Its count includes its share of the bonds, so a formally empty shell has one too.", "Energies are from the Fermi level, and states are counted down to −12 eV, or −17 for Ta 5d and Nb 4d. A shell may have gaps between its marks, so its centre is a mean and needn't be a level. Weight in a distant band can pull a mark far out, and the centre too.", "Densities of states are of both spins, and are converged to about 5%, except beside narrow peaks and in dips. Those at the Fermi level are averaged over about 0.1 eV, so beside a steep edge they take in its tail.", "The rest of the states lies in shells that aren't named, such as most elements' outer s, or in no orbital, as between the atoms. Most metals' empty p shells aren't projected on, so their neighbours' counts and shares take in part of that weight.", "These states are calculated without spin–orbit coupling, which would split Au 5d and Ta 5d."], "structure": {"cell": {"a": 4.731, "b": 6.587, "c": 13.793}, "sites": [["Ta", "2a", 0, 0, 0], ["Ta", "4i", 0, 0, 0.3333], ["Ta", "4j", 0.5, 0, 0.1661], ["Nb", "4h", 0, 0.2561, 0.5], ["Nb", "8l", 0, 0.2456, 0.1692], ["Au", "2d", 0.5, 0, 0.5]], "relaxed_in": "r²SCAN", "starting_structure": "a calculated one from the Alexandria database"}, "values": {"filled_shells": {"Ta 5d": {"electrons_per_atom": 4.0, "centre_eV": -1.74, "lower_mark_eV": -3.6, "upper_mark_eV": -0.4}, "Nb 4d": {"electrons_per_atom": 4.3, "centre_eV": -1.86, "lower_mark_eV": -4.1, "upper_mark_eV": -0.4}, "Au 5d": {"electrons_per_atom": 9.4, "centre_eV": -5.59, "lower_mark_eV": -5.8, "upper_mark_eV": -4.0}}, "states_at_the_fermi_level_per_eV_per_atom": 0.9, "mean_states_per_eV_per_atom_in_ranges_from_the_fermi_level": {"−1.5 to 0 eV": 1.33, "−0.3 to 0 eV": 1.0, "0 to 0.3 eV": 0.82, "0 to 1.5 eV": 0.69}, "shares_at_the_fermi_level_percent": {"Nb 4d": 47, "Ta 5d": 38, "Au 5d": 1, "the rest": 14}, "states_at_the_fermi_level_per_eV_per_atom_of_its_element": {"Ta 5d": 0.82, "Nb 4d": 0.85, "Au 5d": 0.13}}, "ground_state": {"method": "r²SCAN", "program": "our DFT code", "energy_above_hull_meV_per_atom": 31, "magnetic_order": "none"}, "notes_on_the_results": {"notes": ["Within 1.5 eV of the Fermi level the density of states, per eV and atom and averaged over about 0.1 eV, is highest (1.76) at −1.30 eV. It stays above half of that from −1.93 to +0.03 eV, which reaches beyond those 1.5 eV. Within 1.5 eV of the Fermi level it is lowest (0.45) at +1.30 eV."]}, "run_times": {"this_property": ["Our DFT code, r²SCAN single point with density of states (12 atoms, 8×8×8 k-mesh, 15×15×15 k-mesh for the density of states): 56 s on 16 vCPUs (AMD EPYC)."]}}